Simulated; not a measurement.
{"formula": "Sc3AuN", "space_group": "Pm-3m", "property": "plasma frequency and Fermi velocity", "method": {"name": "r²SCAN", "program": "The DFT code and BoltzTraP2 26.3.1", "known_error": "In our tests on 28 metals, its plasma frequencies missed the measured ones by 13% in the median and were mostly too high, most of all in the magnets Fe and FeSn, at 1.7 and 2.6 times the measured."}, "notes": ["BoltzTraP2 interpolated the bands from 110 irreducible k-points. The sums over the Fermi surface are at 300 K, without spin–orbit coupling. The plasma frequency is Drude's, unscreened. All electrons are taken to have one mean free path λ, which isn't calculated. Correlations that make electrons heavier are left out.", "These are the figures of the magnetic order that is given, and can change much with that order."], "caution": "The crystal's structure or ground state is in some doubt; see the notes after the results.", "structure": {"cell": {"a": 4.383}, "sites": [["Sc", "3c", 0, 0.5, 0.5], ["Au", "1a", 0, 0, 0], ["N", "1b", 0.5, 0.5, 0.5]], "relaxed_in": "r²SCAN", "starting_structure": "a calculated one from the Open Quantum Materials Database"}, "values": {"plasma_frequency_eV": 2.43, "rms_fermi_velocity_1e5_m_per_s": 1.56, "resistivity_times_mean_free_path_1e-16_ohm_m2": 18.2, "spin_polarisation_of_current_percent": -24}, "ground_state": {"method": "r²SCAN", "program": "dft", "energy_above_hull_meV_per_atom": 44, "magnetic_order": "ferromagnetic", "kind_of_order_is_decided_in_this_method": false}, "notes_on_the_results": {"notes": ["The mean plasma frequency is 1.50 eV for the majority spin and 1.91 eV for the minority spin, which add in squares. In these sums the two spins have 0.18 and 1.37 states per eV and atom, with root-mean-square velocities of 2.81 and 1.31 × 10⁵ m/s. With one relaxation time, the current's spin polarisation is 24%, in favour of the minority spin.", "The remaining notes are on the crystal's structure and ground state.", "The crystal lies 44 meV per atom above another structure of this formula, one from OQMD in space group Imma.", "The magnetic order is undecided, since the lowest states are too close to rank with confidence. DFT often gives a metal weak moments that the real one lacks, so this one's may not be real."]}, "run_times": {"this_property": ["r²SCAN single point with band energies, 2 runs (5 atoms, 11×11×11 k-mesh, spin-polarised): 19 s (bands at 44 k-points) and 22 s (bands at 110 k-points) on 4 vCPUs (Intel Xeon).", "r²SCAN single point with band energies (5 atoms, 11×11×11 k-mesh, bands at 320 k-points, spin-polarised): 13 s on 16 vCPUs (Intel Xeon).", "BoltzTraP2, band interpolation and Boltzmann transport, 2 runs (5 atoms, 8 bands): 7 s (110 irreducible k-points) and 8 s (44 irreducible k-points) on 4 vCPUs (Intel Xeon).", "Together these used 7.2 vCPU-minutes."]}}